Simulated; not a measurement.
{"film": "Mo5Si3", "face": "Mo₅Si₃(110)", "precursor": "Mo(C6H6)2", "co_reactants": ["SiH3N(CH3)2"], "abbreviations": {"C6H6": "benzene, C6H6"}, "about": "A calculated cycle of thermal atomic layer deposition (ALD), in growth on one face of the film itself, so it says nothing of nucleation on another material. Its values are calculated, and use a measurement only where they say so. The precursor and the process may never have been tried, and volatility wasn't calculated. * marks an adsorbed species, (g) a gas and (s) a solid. Formulas show which atoms are joined, and no multiple bonds.", "caveat": "In rev-vdW-DF2's tests of this slab with Cl, CO and an adatom, a finer k-mesh than the energies' moved an energy of adsorption by up to 0.01 eV (0.7%), a wider cell (where the site was the same) by 0.010 eV (0.5%), and more held layers by 0.11 eV (5.8%), where the percentages are of those energies' mean size.", "series": ["Thermal ALD on Mo₅Si₃(110) with SiH3N(CH3)2, in which the metal's precursor changes", "Thermal ALD on Mo₅Si₃(110) from Mo(C6H6)2, in which the co-reactant changes", "Thermal ALD from Mo(C6H6)2 and SiH3N(CH3)2, in which the film or its face changes"], "conditions": "Mo(C6H6)2 at 10 Pa for 2 s, then SiH3N(CH3)2 at 100 Pa for 10 s, each followed by 5 s in vacuum.", "method": {"slab": "The slab was cut from the crystal at rev-vdW-DF2's lattice (a = 9.661, c = 4.905 Å), and is 6.8 Å thick, with its lowest 39% of atoms held and Si outermost. In rev-vdW-DF2 it had the lowest surface energy of 18 endings of 3 low-index faces that aren't polar, each in its smallest cell, at chemical potentials midway between those of the film's equilibria with its two neighbouring solids.", "dft": "Plane-wave PAW DFT in our DFT code. Each adsorbed fragment and each step was calculated alone on a slab about 11 to 14 Å wide. Learned potentials proposed poses and paths, and rev-vdW-DF2 gave the structures and the adsorbates' harmonic vibrations. r²SCAN+rVV10, optB88-vdW and RPBE are single points on those. optB88-vdW is close kin to rev-vdW-DF2, so their agreement shows little. RPBE has no dispersion, and can leave a molecule unbound on those structures, which acts as a false barrier to its landing, so its kinetics means little for bulky precursors.", "network": "The steps were listed by rule: the loss of each ligand, the scissions of small fragments, chosen transfers of H and of ligands, and the ways to volatile products. A step outside that list may be faster. A metal complex or silane that any of our cycles doses is taken only in the pose in which it lands, even where a step makes it on the face. Some have a form that is lower by 0.2 to about 2 eV, so such a step can be far too slow. A larger ligand breaks down only by the one or two routes that a rough search with the learned potential PET-MAD found easiest, and takes H in one order. That choice matters: for one Ru precursor, adding other cycles' carbon fragments cut the growth 7 to 600 times, and the precursor's own deposition thousands of times.", "rates": "Harmonic transition-state theory, on the adsorbates' own modes less a saddle's lowest, with those under 50 cm⁻¹ raised to that, and ideal gases with their full entropy. There's no tunnelling, and equivalent paths count once. Diffusion and a molecule's landing in its adsorbed state are assumed to have no barrier. An atom joins or leaves a solid, with no barrier, as a bare adatom. On a flat face a lone one usually lies well above the solid, so the last ligand may leave more easily at a real step or island. A metal atom can also do so with one of the face's O, as at a kink, and in a further run with one halogen. Either can give etching, which may or may not be real. Where DFT's layers of a compound film's own elements, or of Al or Zn, gather into islands, atoms also pass straight between those and the solids, which can speed etching as well as growth, though a step's values are a lone adatom's. Other atoms first have to leave theirs.", "simulation": "Our own mean-field rate equations, with 15 sites a nm² and nothing fitted to measurements, ran from the clean face for up to 100 cycles. Residues can go on building up for thousands, so even a growth that isn't marked as still changing may later fall, or stop. By-products never return, one with a metal, Si or B but no C or H leaves no faster than its vapour pressure in that functional allows (where it isn't also a reactant, and the calculated solids and 100 Pa of O2 can make it up; RPBE's is often many powers of ten above the others', and can give false etching), and the face keeps its structure. In a cycle, residues stay on top and block the face, and a solid that their chemical potentials favour is only noted. The precursor was also run by itself, on the steps that all its cycles on this face share, and once more with its metal's carbides, nitrides, oxides and phosphides free to grow and one atomic layer of the film within reach. Any carbon of its own can also become graphite, with no barrier, in a third such run, and in no other. In those three its own O, and its N except on a nitride, are crowded as its other fragments are. No other solid has a surface of its own, so the model can miss the growth of an oxide that ends a real window. The cycles ended sooner only where they repeated exactly, or were very slow to integrate. Any others are marked as still changing if their deposit varied by over 5% plus 0.005 atoms a nm² in the last 30, unless they swing. A swing's mean can depend on the time steps. The metal and each calculated compound of the film's two elements can grow, with no barrier to nucleation or to mixing, though a bare metal atom reaches a compound only through its pure solid, and one atomic layer of the earlier film can react in each cycle, or in the whole of a reactant's run by itself. Many windows rest on that depth. Si or B that nothing takes up stays adsorbed, so its dose limits itself by assumption. Bare foreign adatoms that are under 1e-20 a site name no solid, unless the face also holds islands of them, or bare carbon chains.", "crowding": "A fragment's binding weakens as in DFT's layers of it, or of one with the same two or more atoms other than H, and steeply beyond the densest, which a small cell can make too sharp for a large ligand. Any other, and NH3, is raised by the layer's spreading pressure times its van der Waals footprint, and if it's volatile by at most its binding. Any attraction in DFT's layers is left out, unless single atoms gather into islands. A gas with a calculated vapour pressure counts as volatile above 1e-4 Pa, a sharp switch that can itself start or stop the growth. Only this cycle's own layers lend their curves, so another cycle on this face may crowd the same fragment differently. A molecule that may lie on top of the layer takes almost no room, so one that evaporates slowly can pile up past a layer. A metal complex's saddle is raised as its reactants are, and any other by the mean of its two sides. There are no hydrogen bonds between unlike species, so NH3 and H2O are hindered too much. In 5678 of our rev-vdW-DF2 calculations of a fragment or a saddle in a layer of another, made after this rule was chosen, the mean rise was 0.52 eV, and 0.80 eV by this rule, whose mean error was 0.50 eV (77% of the rises' mean size). 40% of those layers were of O, CO, Cl or F, and 75% on pure metals. A full layer can jam, since a step's products need their whole size in it, which can give a false lack of growth. Growth can be very sensitive to those sizes: making one residue 7% smaller cut one cycle's a hundredfold, and giving fragments that differ only in H their own sizes, in place of one, moved some onsets by over 200 K, in several functionals alike. The model also assumes that H crowds only H, that bare metal atoms crowd only each other, that a co-reactant's own O, N, halogen, Si, B, Al or Zn species crowd only each other (but for O beside a halide or oxide precursor), and that all the rest crowd each other. In DFT's layers those groups do crowd each other. The assumption stands in for a real layer's defects and for reactions on top of it, so the groups' amounts can add up to more than a real face holds. One further run has a single group. Where a layer was calculated in two cells, and its lone fragment binds more strongly in the wider one than in the narrower, that gain is left out, as is any smaller repulsion."}, "checks_against_measurements": ["This model missed our pass mark against published processes (70% of each outcome right, and temperatures within 50 K, better than guessing their median and 75% in order). So did an earlier version, whose cases guided its changes. It ran at its own doses, on flat faces, and is fitted to no case, but wasn't built blind to any. Growth counted, self-limited or not, at any temperature that the paper tried, unless one foreign solid stayed favoured. The figures are rev-vdW-DF2's. Its new cases are too few for a pass. Of 6 processes that grew the metal, it grew it in 3, but all of those are just old cases with one more dose. In 6 that grew an oxide or a nitride, it grew no metal, but nothing else either. For 7 precursors, its temperatures of decomposition were a mean 219 K from the published ones (42% of the absolute temperature; +162 K with its sign), or 120 K (23%; +40 K) if their carbon can become graphite, against 85 K for guessing their median. Many of the published ones are only upper bounds, and one is disputed. On the old cases, which are no test of the changes, it grew the metal in 19 of the 24 that did (RPBE in 4, and rev-vdW-DF2 in 2 if every adsorbate crowds every other), and wrongly in 3 of the 11 that didn't. It was off by 78 K (16%; +58 K) in 18 lowest reported temperatures of growth, against 47 K for guessing, and by 267 K (50%; +255 K) in 8 of decomposition, or 126 K (24%; +37 K) with graphite, against 86 K. Temperatures outside 50 to 650 °C count as those ends, and without graphite 9 of the 15 precursors didn't decompose below 650 °C. Most of the processes that grew the metal burn the ligands of Ru, Rh or Ir, and none confirms the model's growth from a chloride, or of a silicide or an aluminide.", "The model also missed our pass mark on published processes for Co, Cu, Ni, Pt, W and four nitrides, with no silicide or aluminide among them. They were listed beforehand, but the model was then changed after runs on closely related cycles, and a few weren't calculated. In rev-vdW-DF2 it grew the metal in 13 of 15 that did (7 if every adsorbate crowds every other, and 4 in RPBE), though two of those were only a Cu precursor's own decomposition. The count stayed at 13 until more of nitrogen's steps were added, which made it 14, but that came after these results had been seen, so the gain is no test. It grew the metal in just 2 of 12 more that had been set aside as poorer tests. It grew a conducting nitride in 2 of 10 that did, and only from 450 °C. Of 28 that gave an oxide, another nitride or nothing, it wrongly grew the conductor in 11 (4 with that crowding), and nothing in 14. With O₂ or O₃ as the only co-reactant, all 12 processes of Co, Cu, Ni and W really gave oxides, but it gave the metal in 7. It was off by a mean 122 K (23% of the absolute temperature; +89 K with its sign) in 11 lowest reported temperatures of growth, most of all on the nitrides, against 79 K for guessing their median. In 11 temperatures of decomposition, many only bounds and none on Cu or Ni, it was off by 264 K (51%; +264 K), or 135 K (26%; +84 K) with graphite, against 66 K. Those figures count as 650 °C the 2 that didn't grow below that, and the 7 that didn't decompose (1 with graphite).", "Against the tabulated enthalpies of 26 whole reactions of 12 precursors (halides, carbonyls and RuO₄), for each molecule of precursor, the mean absolute error was 1.57 eV (47% of the mean size) in rev-vdW-DF2, 1.59 (47%) in r²SCAN+rVV10, 1.94 (57%) in optB88-vdW and 1.76 (52%) in RPBE. Every one was too far uphill in every method, so the methods' spread doesn't show this error. VASP repeated three of them in all but RPBE, and was a further 0.05 to 0.36 eV uphill (2% to 13% of the error). In rev-vdW-DF2, 93 differences between them of over 0.3 eV (5.1 on average) were 15% off, and 95% had the right sign. So rev-vdW-DF2 missed our pass mark (0.5 eV and 15%). For 3 that burn two precursors' ligands, the mean absolute error was 5.53 eV (8.9% of the mean size) in rev-vdW-DF2, 4.46 (7.1%) in r²SCAN+rVV10, 5.67 (9.1%) in optB88-vdW and 4.88 (7.8%) in RPBE. So rev-vdW-DF2 missed our pass mark (the same).", "Against 15 barriers of small molecules on Ru, Rh, Ir and NiAl, derived from measurements (three are those of functionals that match molecular beams, one of them RPBE), the mean absolute error was 0.41 eV (46% of the mean size) in rev-vdW-DF2, 0.50 (55%) in r²SCAN+rVV10, 0.35 (39%) in optB88-vdW and 0.16 (18%) in RPBE. On average rev-vdW-DF2 put the 7 from the gas 0.56 eV (77%) too low, the 5 splittings on the surface 0.29 eV (31%) too low and the 3 recombinations 0.28 eV (22%) too high. In rev-vdW-DF2, 29 differences between them of over 0.2 eV (0.87 on average) were 58% off, and 86% had the right sign. So rev-vdW-DF2 missed our pass mark (0.2 eV and 25%, with differences under 50% off and 85% right in sign). RPBE met it. Trends between faces are barely tested. No measured case had a halogen, a precursor or a large ligand, or was on Mo or a silicide.", "Against 9 binding energies of H, O and small molecules on Ru, Rh and Ir, derived from measurements, the mean absolute error was 0.33 eV (29% of the mean size) in rev-vdW-DF2, 0.49 (43%) in r²SCAN+rVV10, 0.33 (29%) in optB88-vdW and 0.29 (25%) in RPBE. In rev-vdW-DF2, all of them were too strong. RPBE's error is mostly that of NH₃ and two alkanes, which it binds too weakly or not at all. In rev-vdW-DF2, 7 differences between them of over 0.2 eV (0.61 on average) were 25% off, and 100% had the right sign. So rev-vdW-DF2 missed our pass mark (0.2 eV and 25%, with differences under 50% off and 85% right in sign). Trends between faces are barely tested. No measured case had a halogen, a precursor or a large ligand, or was on Mo or a compound."], "this_network": {"fragments": 71, "steps": {"with a saddle": 95, "with no saddle on their lowest proposed path": 2, "with an estimated top": 4}, "layers": 16}, "how_steps_are_given": "Each functional's list is the reaction energy and the barrier (electronic, in eV), and log10 of the rate constant per second at 200, 300 and 400 °C. All are for the bare face, and count from reactants that lie apart, so crowding changes them. A rate is the constant times each reactant's coverage, and a landing's is for one site at its dose's pressure. The bonds and the prefactor are rev-vdW-DF2's, and the prefactor goes with the electronic barrier at 300 °C. The lists of fastest steps rank only scissions, chosen transfers and desorption, and not additions or most other reverse steps, which may be faster.", "cycle": {"simulation": "rev-vdW-DF2's at 400 °C", "outcome": "no growth of Mo5Si3, with solid SiC favoured", "route": "A closed route for one unit of film, which doesn't run at any useful rate. It's pieced together from the commonest steps in any of that simulation's cycles, with a preference for taking up a co-reactant and for ordinary by-products.", "net": {"reaction": "5 Mo(C6H6)2(g) + 3 SiH3N(CH3)2(g) → Mo5Si3(s) + 10 C6H6(g) + 3 CH3NCH2(g) + 6 H2(g)", "electronic energy, and free energy at 200, 300 and 400 °C with each gas at 1 bar, in eV": {"rev-vdW-DF2": [-6.56, -14.48, -15.99, -17.5], "r²SCAN+rVV10": [-6.2, -14.13, -15.63, -17.14], "optB88-vdW": [-6.46, -14.38, -15.89, -17.4], "RPBE": [-8.67, -16.59, -18.1, -19.61]}, "agreement": "The functionals agree on the sign at 300 °C, where they differ by up to 2.47 eV, or 15% of its mean size.", "by_other_methods": {"about": "Enthalpy at 298 K, partly from measurement. The gases and the solid's free atoms are in each method, in Gaussians, with rev-vdW-DF2's vibrations. The atoms condense by their elements' measured enthalpies of sublimation (CRC Handbook, 2000), and a compound forms from its elements in rev-vdW-DF2. It has no spin–orbit coupling, whose lowering of a heavy atom would put deposition further downhill. No rate or simulation uses it. Against the tabulated enthalpies of 12 reductions of gaseous halides and oxides by H₂, the mean absolute error was 0.46 eV (20% of the mean size) in ωB97M-V, 0.55 (23%) in ωB97M(2) and 0.35 (15%) in CCSD(T). So ωB97M-V missed our pass mark (0.5 eV and 15%). On the 26 reactions by which the slabs' methods were checked, the mean absolute error was 0.72 eV (21% of the mean size) in ωB97M-V, 0.85 (25%) in ωB97M(2) and 0.32 (9.4%) in CCSD(T). On the 3 that burn ligands, the mean absolute error was 1.68 eV (2.7% of the mean size) in ωB97M-V, 1.68 (2.7%) in ωB97M(2) and 0.32 (2.1%) in CCSD(T) (on the 1 that gave a value). No scored case had Rh or Ir.", "enthalpy_at_25_°C_eV": {"CCSD(T)": -8.01, "ωB97M-V": -10.06, "ωB97M(2)": -5.77}}}, "doses": [{"dose": "Mo(C6H6)2", "sum": "5 Mo(C6H6)2(g) + 3 Si* → Mo5Si3(s) + 10 C6H6(g)", "steps": [{"step": "Mo(C6H6)2(g) → Mo(C6H6)2*", "times": "5", "rev-vdW-DF2": [-1.07, 0.0, 3.7, 3.7, 3.6], "r²SCAN+rVV10": [-1.21, 0.0, 3.7, 3.7, 3.6], "optB88-vdW": [-1.2, 0.0, 3.7, 3.7, 3.6], "RPBE": [-0.16, 0.0, 1.2, 1.1, 1.2]}, {"step": "Mo(C6H6)2* → Mo(cyclo[CCHCHCHCHCH])(C6H6)* + H*", "times": "5", "rev-vdW-DF2": [-1.98, 0.72, 6.5, 7.6, 8.3], "r²SCAN+rVV10": [-2.07, 0.8, 5.7, 6.8, 7.7], "optB88-vdW": [-1.93, 0.85, 5.1, 6.4, 7.3], "RPBE": [-1.09, 1.42, -0.9, 1.4, 3.1], "bonds_at_the_saddle": "C–H 1.62 Å", "log10_prefactor": 13.9}, {"step": "Mo(cyclo[CCHCHCHCHCH])(C6H6)* → Mo(C6H6)* + cyclo[CCHCHCHCHCH]*", "times": "5", "rev-vdW-DF2": [-0.61, 0.69, 5.5, 6.7, 7.6], "r²SCAN+rVV10": [-0.64, 0.78, 4.6, 6.0, 7.0], "optB88-vdW": [-0.58, 0.74, 4.9, 6.3, 7.2], "RPBE": [-0.71, 0.98, 2.4, 4.2, 5.4], "bonds_at_the_saddle": "Mo–C 2.70 Å", "log10_prefactor": 12.8}, {"step": "Mo(C6H6)* → Mo* + C6H6*", "times": "5", "note": "Its top isn't a converged saddle, but is held where a learned potential's was.", "rev-vdW-DF2": [2.45, 2.54, -13.1, -8.5, -5.4], "r²SCAN+rVV10": [2.55, 2.65, -14.1, -9.4, -6.1], "optB88-vdW": [2.47, 2.47, -13.2, -8.7, -5.5], "RPBE": [2.66, 2.66, -15.3, -10.4, -6.9], "log10_prefactor": 13.8}, {"step": "cyclo[CCHCHCHCHCH]* + H* → C6H6*", "times": "5", "rev-vdW-DF2": [0.29, 0.98, 2.6, 4.4, 5.7], "r²SCAN+rVV10": [0.28, 1.05, 1.9, 3.8, 5.1], "optB88-vdW": [0.43, 1.05, 1.9, 3.8, 5.1], "RPBE": [0.61, 1.09, 1.5, 3.4, 4.9], "bonds_at_the_saddle": "C–H 1.64 Å", "log10_prefactor": 13.0}, {"step": "C6H6* → C6H6(g)", "times": "10", "rev-vdW-DF2": [0.53, 0.53, 11.9, 12.8, 13.1], "r²SCAN+rVV10": [0.62, 0.62, 10.9, 12.0, 12.8], "optB88-vdW": [0.42, 0.42, 13.0, 13.1, 13.1], "RPBE": [-0.87, 0.0, 13.0, 13.1, 13.1], "log10_prefactor": 17.5}, {"step": "Mo* → Mo(s)", "times": "5", "reaction_energy_eV": {"rev-vdW-DF2": -1.62, "r²SCAN+rVV10": -1.6, "optB88-vdW": -1.6, "RPBE": -1.41}}, {"step": "3 Mo(s) + Si* → Mo3Si(s)", "times": "5/3", "reaction_energy_eV": {"rev-vdW-DF2": -1.43, "r²SCAN+rVV10": -1.61, "optB88-vdW": -1.33, "RPBE": -1.43}}, {"step": "5/4 Mo3Si(s) + Si* → 3/4 Mo5Si3(s)", "times": "4/3", "reaction_energy_eV": {"rev-vdW-DF2": -0.93, "r²SCAN+rVV10": -1.01, "optB88-vdW": -0.9, "RPBE": -0.94}}]}, {"dose": "SiH3N(CH3)2", "sum": "3 SiH3N(CH3)2(g) → 3 CH3NCH2(g) + 6 H2(g) + 3 Si*", "steps": [{"step": "SiH3N(CH3)2(g) → SiH3N(CH3)2*", "times": "3", "rev-vdW-DF2": [-1.5, 0.0, 5.0, 4.9, 4.9], "r²SCAN+rVV10": [-1.64, 0.0, 5.0, 4.9, 4.9], "optB88-vdW": [-1.41, 0.0, 5.0, 4.9, 4.9], "RPBE": [-0.54, 0.0, 5.0, 4.9, 4.4]}, {"step": "SiH3N(CH3)2* → SiH2N(CH3)2* + H*", "times": "3", "note": "Its lowest proposed path had no saddle. Any further barrier is the height of a pose on that path over the lowest one.", "rev-vdW-DF2": [-0.7, 0.0, 13.0, 13.1, 13.1], "r²SCAN+rVV10": [-0.7, 0.0, 13.0, 13.0, 13.1], "optB88-vdW": [-0.73, 0.0, 13.0, 13.1, 13.1], "RPBE": [-0.73, 0.0, 13.0, 13.1, 13.1], "log10_prefactor": 13.1}, {"step": "SiH2N(CH3)2* → SiHN(CH3)2* + H*", "times": "3", "rev-vdW-DF2": [-0.18, 0.71, 6.0, 7.3, 8.2], "r²SCAN+rVV10": [-0.24, 0.68, 6.4, 7.5, 8.4], "optB88-vdW": [-0.11, 0.74, 5.7, 7.0, 7.9], "RPBE": [-0.15, 0.7, 6.2, 7.4, 8.3], "bonds_at_the_saddle": "Si–H 1.87 Å", "log10_prefactor": 13.5}, {"step": "SiHN(CH3)2* → SiN(CH3)2* + H*", "times": "3", "rev-vdW-DF2": [-0.37, 0.49, 8.3, 9.2, 9.8], "r²SCAN+rVV10": [-0.38, 0.51, 8.0, 8.9, 9.6], "optB88-vdW": [-0.38, 0.47, 8.5, 9.3, 9.9], "RPBE": [-0.4, 0.48, 8.4, 9.2, 9.8], "bonds_at_the_saddle": "Si–H 2.96 Å", "log10_prefactor": 13.4}, {"step": "SiN(CH3)2* → N(CH3)2* + Si*", "times": "3", "rev-vdW-DF2": [0.06, 1.08, 0.4, 2.3, 3.7], "r²SCAN+rVV10": [0.1, 1.19, -0.8, 1.4, 2.9], "optB88-vdW": [0.12, 1.08, 0.4, 2.3, 3.7], "RPBE": [0.41, 1.5, -4.1, -1.3, 0.6], "bonds_at_the_saddle": "N–Si 2.24 Å", "log10_prefactor": 11.9}, {"step": "N(CH3)2* → CH3NCH2* + H*", "times": "3", "rev-vdW-DF2": [-0.28, 1.46, -1.0, 1.5, 3.2], "r²SCAN+rVV10": [-0.34, 1.46, -1.1, 1.4, 3.2], "optB88-vdW": [-0.23, 1.58, -2.3, 0.4, 2.3], "RPBE": [-0.11, 1.4, -0.4, 2.0, 3.7], "bonds_at_the_saddle": "C–H 1.42 Å", "log10_prefactor": 14.3}, {"step": "CH3NCH2* → CH3NCH2(g)", "times": "3", "rev-vdW-DF2": [2.3, 2.3, -5.1, -1.0, 1.9], "r²SCAN+rVV10": [2.45, 2.45, -6.7, -2.4, 0.7], "optB88-vdW": [2.28, 2.28, -4.9, -0.9, 2.0], "RPBE": [1.19, 1.19, 6.8, 8.8, 10.2], "log10_prefactor": 19.2}, {"step": "2 H* → H2*", "times": "6", "note": "Its top is the highest of several saddles.", "rev-vdW-DF2": [1.01, 1.18, 2.1, 4.3, 6.0], "r²SCAN+rVV10": [1.17, 1.29, 0.9, 3.4, 5.2], "optB88-vdW": [0.96, 1.14, 2.5, 4.7, 6.3], "RPBE": [0.86, 1.11, 2.8, 5.0, 6.5], "bonds_at_the_saddle": "H–H 0.76 Å", "log10_prefactor": 14.8}, {"step": "H2* → H2(g)", "times": "6", "rev-vdW-DF2": [0.06, 0.06, 11.4, 11.4, 11.3], "r²SCAN+rVV10": [0.05, 0.05, 11.5, 11.4, 11.4], "optB88-vdW": [0.07, 0.07, 11.3, 11.2, 11.2], "RPBE": [-0.01, 0.0, 12.2, 12.0, 11.8], "log10_prefactor": 11.9}]}]}, "competing_reactions": {"fastest_steps_of_each_reactant_and_ligand": {"Mo(C6H6)2*": [{"step": "Mo(C6H6)2* → Mo(C6H6)2(g)", "rev-vdW-DF2": [1.07, 1.07, 5.8, 7.6, 8.8], "r²SCAN+rVV10": [1.21, 1.21, 4.3, 6.3, 7.7], "optB88-vdW": [1.2, 1.2, 4.4, 6.4, 7.8], "RPBE": [0.16, 0.16, 13.0, 13.1, 13.1], "log10_prefactor": 17.0}, {"step": "Mo(C6H6)2* → Mo(cyclo[CCHCHCHCHCH])(C6H6)* + H*", "values": "as above"}, {"step": "Mo(C6H6)2* → Mo(C6H6)* + C6H6*", "note": "Its top isn't a converged saddle, but is held where a learned potential's was.", "rev-vdW-DF2": [-2.3, -9.4, -5.4, -2.6], "r²SCAN+rVV10": [-2.44, 2.39, -10.9, -6.6, -3.6], "optB88-vdW": [-2.07, 2.28, -9.7, -5.6, -2.8], "RPBE": [-1.19, 2.82, -15.5, -10.4, -6.9], "log10_prefactor": 14.4}], "SiH3N(CH3)2*": [{"step": "SiH3N(CH3)2* → SiH2N(CH3)2* + H*", "values": "as above"}, {"step": "SiH3N(CH3)2* → N(CH3)2* + SiH3*", "note": "In DFT further bonds parted beyond its top.", "rev-vdW-DF2": [-0.88, 0.52, 6.0, 7.0, 7.7], "r²SCAN+rVV10": [-0.83, 0.58, 5.3, 6.4, 7.2], "optB88-vdW": [-0.94, 0.49, 6.3, 7.2, 7.9], "RPBE": [-0.58, 0.64, 4.7, 5.9, 6.7], "bonds_at_the_saddle": "N–Si 2.43 Å", "log10_prefactor": 11.5}, {"step": "SiH3N(CH3)2* → SiH3N(CH3)2(g)", "rev-vdW-DF2": [1.5, 1.5, 1.9, 4.6, 6.5], "r²SCAN+rVV10": [1.64, 1.64, 0.4, 3.3, 5.4], "optB88-vdW": [1.41, 1.41, 2.9, 5.4, 7.1], "RPBE": [0.54, 0.54, 12.2, 13.0, 13.1], "log10_prefactor": 17.8}], "C6H6*": [{"step": "C6H6* → C6H6(g)", "values": "as above"}, {"step": "C6H6* → cyclo[CCHCHCHCHCH]* + H*", "rev-vdW-DF2": [-0.29, 0.69, 7.8, 9.0, 9.8], "r²SCAN+rVV10": [-0.28, 0.77, 6.9, 8.2, 9.2], "optB88-vdW": [-0.43, 0.61, 8.6, 9.6, 10.4], "RPBE": [-0.61, 0.48, 10.0, 10.8, 11.4], "bonds_at_the_saddle": "C–H 1.64 Å", "log10_prefactor": 15.0}]}, "the_precursor_alone": {"about": "One dose and purge of the precursor on the clean face at 400 °C, in rev-vdW-DF2's simulation.", "gases_given_off_less_taken_up_per_nm2": {"H2(g)": 2.1, "Mo(C6H6)2(g)": -1.7}, "left_on_each_nm2": {"cyclo[CCCHCHCHCH]*": 1.7, "Mo(C6H6)*": 0.89, "Mo(cyclo[CCHCHCHCHCH])*": 0.82}, "one_of_its_routes": "Mo(C6H6)2(g) → Mo(C6H6)* + cyclo[CCCHCHCHCH]* + H2(g)", "steps": [{"step": "Mo(C6H6)2(g) → Mo(C6H6)2*", "values": "as above"}, {"step": "Mo(C6H6)2* → Mo(cyclo[CCHCHCHCHCH])(C6H6)* + H*", "values": "as above"}, {"step": "Mo(cyclo[CCHCHCHCHCH])(C6H6)* → Mo(C6H6)* + cyclo[CCHCHCHCHCH]*", "values": "as above"}, {"step": "cyclo[CCHCHCHCHCH]* → cyclo[CCCHCHCHCH]* + H*", "rev-vdW-DF2": [-0.53, 0.77, 5.6, 6.8, 7.7], "r²SCAN+rVV10": [-0.67, 0.8, 5.3, 6.6, 7.5], "optB88-vdW": [-0.5, 0.88, 4.5, 5.9, 6.9], "RPBE": [-0.46, 1.06, 2.6, 4.3, 5.5], "bonds_at_the_saddle": "C–H 1.56 Å", "log10_prefactor": 13.6}, {"step": "2 H* → H2*", "values": "as above"}, {"step": "H2* → H2(g)", "values": "as above"}]}, "by_thermodynamics": {"about": "Each reactant's most favourable overall reaction by itself or with the film, whatever its rate, among the calculated solids and this network's gases, by rev-vdW-DF2's free energy at 300 °C.", "Mo(C6H6)2": {"reaction": "22/7 Mo5Si3(s) + Mo(C6H6)2(g) → 33/7 MoSi2(s) + 12 MoC(s) + 6 H2(g)", "electronic energy, and free energy at 200, 300 and 400 °C with each gas at 1 bar, in eV": {"rev-vdW-DF2": [-4.18, -7.85, -8.28, -8.75], "r²SCAN+rVV10": [-3.21, -6.88, -7.31, -7.78], "optB88-vdW": [-3.65, -7.32, -7.76, -8.23], "RPBE": [0.17, -3.5, -3.94, -4.4]}, "agreement": "The functionals agree on the sign at 300 °C, where they differ by up to 4.34 eV, or 64% of its mean size."}, "SiH3N(CH3)2": {"reaction": "0.6071 Mo5Si3(s) + SiH3N(CH3)2(g) → 1.036 MoSi2(s) + 1/4 Si3N4(s) + 2 MoC(s) + 9/2 H2(g)", "electronic energy, and free energy at 200, 300 and 400 °C with each gas at 1 bar, in eV": {"rev-vdW-DF2": [-1.51, -3.78, -4.09, -4.43], "r²SCAN+rVV10": [-1.34, -3.61, -3.93, -4.26], "optB88-vdW": [-1.42, -3.69, -4.01, -4.34], "RPBE": [-0.29, -2.55, -2.87, -3.2]}, "agreement": "The functionals agree on the sign at 300 °C, where they differ by up to 1.22 eV, or 33% of its mean size."}}, "decomposition_in_the_gas": {"method": "Single points in Gaussian bases in our DFT code, on PBE0-D3(BJ) structures, for the single steps that a search with the learned potential OrbMol-v2 found likeliest. Saddles have transition-state theory's rates, and bonds that break without one a ceiling, from rejoining at every collision. The rates are for 10 Pa of the vapour in 100 Pa of N2, and are forward ones alone, so less is lost where the products rejoin. Surfaces, chains and routes of several steps aren't counted, and can be far faster. Against 5 measured rates of silanes' and aluminium alkyls' eliminations at high pressure, the rates were off by a mean factor of 18.1 in ωB97M-V, 19.8 in PBE0-D3(BJ) and 86.0 in r²SCAN-D4. As free-energy barriers, in ωB97M-V, 8 differences between them of over 0.2 eV (0.68 on average) were 29% off, and 100% had the right sign. So ωB97M-V missed our pass mark (tenfold, with differences under 50% off and 85% right in sign). No transition metal's rate was checked, nor the slowing at low pressure. These rates aren't in the simulation.", "Mo(C6H6)2": {"fastest_at_400_°C": "Mo(C6H6)2 → Mo(C6H6) + C6H6", "doubts": ["Some of these results are doubtful; see the notes after them."], "log10 of a ceiling on the calculated channels' forward rate per second at 200, 300 and 400 °C": {"ωB97M-V": [-17.1, -10.8, -6.5], "PBE0-D3(BJ)": [-18.5, -12.0, -7.5], "r²SCAN-D4": [-19.0, -12.4, -7.8], "ωB97M(2)": [-22.4, -15.2, -10.2], "CCSD(T)": [-21.3, -14.3, -9.4]}, "notes_on_the_results": {"doubts": ["ωB97M-V's energy of Mo(C6H6)2 → Mo(C6H6) + C6H6 is 38 kJ/mol below CCSD(T)'s 370 (both electronic), so the main value is unsure."]}}, "SiH3N(CH3)2": {"fastest_at_400_°C": "SiH3N(CH3)2 → SiHN(CH3)2 + H2", "log10 of the calculated channels' forward rate per second at 200, 300 and 400 °C": {"ωB97M-V": [-14.8, -9.8, -6.3], "PBE0-D3(BJ)": [-13.4, -8.7, -5.3], "r²SCAN-D4": [-12.9, -8.3, -4.9], "ωB97M(2)": [-15.8, -10.6, -7.0], "CCSD(T)": [-15.0, -10.0, -6.5]}}}}, "simulated_growth": {"about": "Simulated every 25 °C. Growth is the metal's atoms a nm² in the last cycle, and counts from 0.15. It's unlimited, as in chemical vapour deposition, if it's over 30 or if a dose of the precursor by itself still deposits over a quarter as much after 200 to 1,900 s of it, on the shared steps, which lack any traps or routes that this cycle's add. That deposit may then still be changing, by tenfold or more. What one reactant deposits otherwise is named at about that share, and etching is a net loss of the metal. Such rates assume an endless supply of gas. Self-limited growth needn't be saturated, since the cycle may clear the residues that stop a reactant by itself. A window is where growth is self-limited, the metal's share of the deposit is within 9 at.% of the film's, the precursor doesn't go on depositing with its residues, and no foreign solid is named. One is named only if it's favoured at the end of every dose (in unlimited growth, of the precursor's), among the elements and the incomplete set of compounds, nearly all binary, that were calculated. The face also has to hold over one atom a nm² of each of its foreign elements, even if only in whole ligands, so a solid may be favoured within a window too. Of several, the one that gains most for each of its atoms is named, though another may be more stable. All four functionals put every checked deposition from a halide, a carbonyl or RuO4 too far uphill, by about half of its enthalpy's mean size, so a lack of growth, or etching, may be false even where they agree.", "doubt": "The precursor's carbon has no sink in the model's main runs, so any that stays shuts the face, and limits the growth by assumption. A lack of deposition by the precursor alone, or a window's upper end, is therefore no sign that it's stable. In the other limit, if its carbon can also become graphite with no barrier, which may be too easy, the precursor alone first goes on depositing at 500 °C in rev-vdW-DF2. Only bare C atoms and chains become graphite, so any other fragments can jam the face, and delay that by over 100 K. ", "rev-vdW-DF2": {"outcomes": {"50 to 100 °C": "no growth of Mo5Si3", "125 to 175 °C": "no growth of Mo5Si3, with solid C favoured", "200 °C": "no growth of Mo5Si3, with solid SiC favoured", "225 to 275 °C": "no growth of Mo5Si3, with solid C favoured", "300 to 325 °C": "no growth of Mo5Si3, with solid SiC favoured", "350 °C": "no growth of Mo5Si3, with solid C favoured", "375 to 425 °C": "no growth of Mo5Si3, with solid SiC favoured", "450 to 650 °C": "no growth of Mo5Si3, with solid C favoured"}, "°C": [100, 150, 200, 250, 300, 350, 400], "Mo in a cycle": [0, 0, 0, 0, 0, 0, 0.0067], "Si in a cycle": [0, 0.018, 0, 0, 0, 0, 0.013], "Mo from the precursor alone, with no sink for its carbon": [0, 0, 0, 0, 0, 0, 0], "Mo from the precursor alone, if its residues can form solids, and its carbon graphite, with no barrier": [0, 0, 0, 0, 0, 0, 0], "still_changing_in_the_last_cycle": "425 °C", "C left in broken ligands by its first dose": [10, 10, 10, 10, 11, 12, 15], "at_400_°C_where_the_cycles_give_no_growth": {"left_on_each_nm2": {"Si*": 18, "cyclo[CCCHCHCHCH]*": 2.8, "Mo(cyclo[CCHCHCHCHCH])*": 0.82, "Mo(C6H6)*": 0.2}, "most_limiting_step": "The face is still slowly filling with C, of which the doses remove less than they bring."}}, "r²SCAN+rVV10": {"outcomes": {"50 to 125 °C": "no growth of Mo5Si3", "150 to 175 °C": "no growth of Mo5Si3, with solid C favoured", "200 to 550 °C": "no growth of Mo5Si3, with solid SiC favoured", "575 to 650 °C": "no growth of Mo5Si3, with solid C favoured"}, "°C": [100, 150, 200, 250, 300, 350, 400], "Mo in a cycle": [0, 0, 0, 0, 0, 0, 0], "Si in a cycle": [0, 0.0053, 0, 0, 0, 0, 0], "Mo from the precursor alone, with no sink for its carbon": [0, 0, 0, 0, 0, 0, 0], "Mo from the precursor alone, if its residues can form solids, and its carbon graphite, with no barrier": [0, 0, 0, 0, 0, 0, 0], "still_changing_in_the_last_cycle": "475 to 500 °C", "C left in broken ligands by its first dose": [10, 10, 10, 10, 10, 11, 13], "at_400_°C_where_the_cycles_give_no_growth": {"left_on_each_nm2": {"Si*": 18, "cyclo[CCCHCHCHCH]*": 1.8, "Mo(cyclo[CCHCHCHCHCH])*": 1.5, "Mo(C6H6)*": 0.26}, "most_limiting_step": "Mo(cyclo[CCHCHCHCHCH])* → Mo* + cyclo[CCHCHCHCHCH]*, in the dose and purge of SiH3N(CH3)2. Its barrier on the bare face is 2.52 eV. Made ten times faster both ways, it raises the growth a few cycles later from 0.00026 to 0.0021, the most of 2 tried that pile up no residue. Over the last 20 of 200 more cycles the mean growth is 0.0016 with that haste, and 0.00026 without. It makes a bare adatom, which real growth may not need."}}, "optB88-vdW": {"outcomes": {"50 to 125 °C": "no growth of Mo5Si3", "150 to 200 °C": "no growth of Mo5Si3, with solid C favoured", "225 °C": "no growth of Mo5Si3, with solid SiC favoured", "250 to 275 °C": "no growth of Mo5Si3, with solid C favoured", "300 to 475 °C": "no growth of Mo5Si3, with solid SiC favoured", "500 to 650 °C": "no growth of Mo5Si3, with solid C favoured"}, "°C": [100, 150, 200, 250, 300, 350, 400], "Mo in a cycle": [0, 0, 0, 0, 0, 0.0062, 0], "Si in a cycle": [0, 0, 0.06, 0, 0, 0.012, 0], "Mo from the precursor alone, with no sink for its carbon": [0, 0, 0, 0, 0, 0, 0.027], "Mo from the precursor alone, if its residues can form solids, and its carbon graphite, with no barrier": [0, 0, 0, 0, 0, 0, 0.027], "still_changing_in_the_last_cycle": "375 °C", "C left in broken ligands by its first dose": [10, 10, 10, 10, 11, 12, 13], "at_400_°C_where_the_cycles_give_no_growth": {"left_on_each_nm2": {"Si*": 18, "cyclo[CCCHCHCHCH]*": 4.2}, "most_limiting_step": "The face is still slowly filling with C, of which the doses remove less than they bring."}}, "RPBE": {"outcomes": {"50 to 100 °C": "no growth of Mo5Si3", "125 to 150 °C": "no growth of Mo5Si3, with solid C favoured", "175 to 650 °C": "no growth of Mo5Si3"}, "°C": [100, 150, 200, 250, 300, 350, 400], "Mo in a cycle": [0, 0, 0, 0, 0, 0, 0], "Si in a cycle": [0, 0.091, 0, 0, 0, 0, 0], "Mo from the precursor alone, with no sink for its carbon": [0, 0, 0, 0, 0, 0, 0], "Mo from the precursor alone, if its residues can form solids, and its carbon graphite, with no barrier": [0, 0, 0, 0, 0, 0, 0], "C left in broken ligands by its first dose": [0, 0, 0, 0, 0, 0, 0], "at_400_°C_where_the_cycles_give_no_growth": {"left_on_each_nm2": {"Si*": 17}, "most_limiting_step": "Mo(C6H6)2* → Mo(cyclo[CCHCHCHCHCH])(C6H6)* + H*, in the dose and purge of Mo(C6H6)2. Its barrier on the bare face is 1.42 eV. Made ten times faster both ways, it raises the growth a few cycles later from 4e-08 to 1.6e-07, the most of 34 tried that pile up no residue. Over the last 20 of 200 more cycles the mean growth is 4e-07 with that haste, and 4e-08 without."}}, "rev-vdW-DF2, if every adsorbate crowds every other": {"50 to 125 °C": "no growth of Mo5Si3", "150 °C": "no growth of Mo5Si3, with solid MoC favoured", "175 to 350 °C": "no growth of Mo5Si3, with solid C favoured", "375 to 450 °C": "no growth of Mo5Si3, with solid SiC favoured", "475 to 650 °C": "no growth of Mo5Si3, with solid C favoured"}}, "one_simulated_cycle": {"about": "Cycle 100 of rev-vdW-DF2's simulation at 400 °C, on each nm². Only the largest amounts are given.", "doses": [{"dose": "Mo(C6H6)2", "gases_given_off_less_taken_up": {"H2(g)": 0.01}, "left_after_its_purge": {"Si*": 18, "cyclo[CCCHCHCHCH]*": 2.8, "Mo(cyclo[CCHCHCHCHCH])*": 0.84, "Mo(C6H6)*": 0.18}, "change_in_solids": {}}, {"dose": "SiH3N(CH3)2", "gases_given_off_less_taken_up": {"H2(g)": 0.028, "SiH3N(CH3)2(g)": -0.013, "CH3NCH2(g)": 0.01}, "left_after_its_purge": {"Si*": 18, "cyclo[CCCHCHCHCH]*": 2.8, "Mo(cyclo[CCHCHCHCHCH])*": 0.82, "Mo(C6H6)*": 0.2}, "change_in_solids": {}}], "atoms_still_piling_up_in_each_cycle": {"C": 0.015}}, "simulated_window_up_to_400_°C": {"rev-vdW-DF2": "none", "r²SCAN+rVV10": "none", "optB88-vdW": "none", "RPBE": "none", "agreement": "No functional has one.", "rev-vdW-DF2, if every adsorbate crowds every other": "none"}}